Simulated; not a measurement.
{"fragment": "SiH3", "formula": "SiH3", "covered_by": "O*, 9 in the cell, or 7.3 a nm²", "face": "tetragonal MoSi₂(112)", "about": "Part of a network of reactions for the thermal atomic layer deposition of MoSi2 on itself. The slab was cut from the crystal at rev-vdW-DF2's lattice (a = 3.215, c = 7.867 Å), and is 8.3 Å thick, with its lowest 57% of atoms held and Si outermost. In rev-vdW-DF2 it had the lowest surface energy of 19 endings of 9 low-index faces that aren't polar, each in its smallest cell, at chemical potentials midway between those of the film's equilibria with its two neighbouring solids. In rev-vdW-DF2's tests of this slab with Cl, CO and an adatom, a finer k-mesh than the energies' moved an energy of adsorption by up to 0.02 eV (1.8%), a wider cell (where the site was the same) by 0.03 eV (2.3%), and more held layers by 0.09 eV (7.4%), where the percentages are of those energies' mean size. Its outer atoms shift off their symmetric places, in patterns that lie within 0.02 eV a cell of one another. The film is taken to be this form of the crystal, though it may grow in another, or be amorphous.", "method": "Plane-wave PAW DFT in our DFT code. rev-vdW-DF2 made the structures and vibrations, from starts that learned potentials proposed, and r²SCAN+rVV10, optB88-vdW and RPBE are single points on those structures. optB88-vdW is close kin to rev-vdW-DF2, so their agreement shows little. RPBE has no dispersion, so it binds large fragments too weakly, to the slab and to each other. A star marks what is adsorbed. Energies are electronic, with no zero-point energy unless they say so. PET-MAD ran with D3 dispersion. The slab is Mo24Si60, with its lowest 48 atoms held, in a cell of 1.24 nm² by 25 Å, with a dipole correction. Its k-mesh is 2×2 shifted for structures and 3×3 for energies, which are extrapolated from a Gaussian smearing of 0.2 eV. Each energy had a search for lower electronic states. rev-vdW-DF2's also tested for a magnet, and the other methods have spin only where it found one. In a bond or a structure the slab's atoms are marked (s) and the layer's (l), and z is from the slab's highest atom under the layer alone. Atoms count as bonded within 1.22 times the sum of their covalent radii plus 0.1 Å, and hollows of different stacking aren't told apart. Wavenumbers are with the slab held still, so by the reduced mass the stretch of a bond to one of its atoms is too low, by up to about half where that atom is much the lighter. The layer is held still too, so the stretch of a heavy atom's bond to one of its light atoms can be several times too low. The layer's copies are spectators, and whatever the equation names is added to them. Every structure has that same count, which stay whole on the slab but are arranged anew, and its energy is taken against the layer alone, as its own search arranged it, which needn't be the lowest way. What is added can squeeze the spectators into the rest of a small cell, which can cost more than on a wide face at this coverage. Only a metal atom that is added, bare or in a complex, may bond to spectators, and not if one of its ligands is their like. Any other bond to one counts as another species, and so as another step. Whether such a layer would form, or last at a process's temperature, isn't tested here.", "the_layer_alone_in_rev-vdW-DF2": {"copies_by_their_bonds": {"O to 1 Mo and 2 Si": 5, "O to 2 Si": 4}, "it_rebuilds_the_face": "It moves atoms of the slab by up to about 1.4 Å."}, "known_errors": ["Against 9 binding energies of H, O and small molecules on Ru, Rh and Ir, derived from measurements, the mean absolute error was 0.33 eV (29% of the mean size) in rev-vdW-DF2, 0.49 (43%) in r²SCAN+rVV10, 0.33 (29%) in optB88-vdW and 0.29 (25%) in RPBE. In rev-vdW-DF2, all of them were too strong. RPBE's error is mostly that of NH₃ and two alkanes, which it binds too weakly or not at all. In rev-vdW-DF2, 7 differences between them of over 0.2 eV (0.61 on average) were 25% off, and 100% had the right sign. So rev-vdW-DF2 missed our pass mark (0.2 eV and 25%, with differences under 50% off and 85% right in sign). Trends between faces are barely tested. No measured case had a halogen, a precursor or a large ligand, or was on Mo or a compound.", "That check is of clean faces. Among spectators only two values were checked, water's binding among O on Ru and CO's barrier to burning among O on Rh (with 0.44 of a layer, against the measured 0.5), and the mean absolute error was 0.18 eV (20% of the mean size) in rev-vdW-DF2, 0.33 (37%) in r²SCAN+rVV10, 0.18 (21%) in optB88-vdW and 0.27 (30%) in RPBE. These are too few for a pass.", "A lower arrangement may exist. A fragment that is no step's reactant has seldom had such a start.", "Of 161 random states and tops on covered faces, a search twice as long from another seed found one lower by over 0.1 eV for 29 (18%), by 1.12 eV at most, and only a higher one for 25. It found one for 1 of the 2 that had none.", "In 14 random cases with no spin in the narrower cells, VASP's r²SCAN+rVV10 gave the saddles' heights over their two ends within 0.008 eV of this program's on average (1.0% of their mean size), and 0.04 eV at worst."], "search": "The learned potential PET-MAD relaxed 68 starts, and then 32 changes to the lowest. Some were set aside, as it bonded to a spectator (7 starts); it broke up (6 starts). Another learned potential relaxed the lowest again. DFT relaxed 3 of the proposed structures.", "reaction": "SiH4(g) → SiH3* + 0.5 H2(g)", "its_energy_eV": {"covered": {"r²SCAN+rVV10": -1.03, "optB88-vdW": -1.06, "RPBE": -0.69, "signs": "agree"}, "clean": {"rev-vdW-DF2": -0.78, "r²SCAN+rVV10": -0.85, "optB88-vdW": -0.8, "RPBE": -0.51}}, "rise_from_the_clean_face_eV": {"r²SCAN+rVV10": -0.18, "optB88-vdW": -0.26, "RPBE": -0.17, "signs": "agree"}, "in_rev-vdW-DF2": {"bonded": "Si to 1 Si", "bonded_on_the_clean_face": "Si to 1 Si", "bonds_to_the_slab_Å": {"Si1–Si(s)": [2.36]}, "own_bonds_Å": {"Si1–H2": 1.5, "Si1–H3": 1.49, "Si1–H4": 1.49}, "bader_charge_e": 0.11, "bader_charges_e": {"Si1": 2.02, "H2": -0.64, "H3": -0.64, "H4": -0.64}, "work_function_eV": {"the_layer_alone": 4.98, "with_it": 4.97}, "wavenumbers_cm-1": "48 65 86 282 476 488 829 901 909 2134 2149 2164", "to_the_nearest_spectators_Å": ["Si1–O(l) 3.78", "Si1–O(l) 4.08", "Si1–O(l) 4.15"], "structure_Å": "Si1 0.00 0.00 1.99; H2 0.78 -1.20 2.44; H3 -1.41 -0.12 2.47; H4 0.63 1.23 2.55; Si(s) 0.04 0.09 -0.36; O(l) -1.28 3.42 1.02; O(l) 1.31 3.26 -0.09; O(l) 1.49 -3.18 -0.22"}, "notes_on_the_results": {"doubts": ["SiH3*, with the layer, moves an atom of the slab by about 1.39 Å, so it doesn't simply lie on the face as that was cut."]}, "run_times": ["a search for a fragment's layers with the learned potential PET-MAD (105 atoms): 2,355 s on 16 vCPUs (AMD EPYC).", "anneals by molecular dynamics, and relaxations with a learned potential, and not DFT (93 atoms): 99 s on one shared H100.", "relaxations with a learned potential, and not DFT, 2 runs (93 to 97 atoms): 1 s each on one shared H100.", "rev-vdW-DF2 relaxation of a slab in our DFT code, 8 runs (93 to 97 atoms): 51 to 245 s each on 16 vCPUs (AMD EPYC, Intel Xeon).", "rev-vdW-DF2 single point on a slab in our DFT code, with a search for lower electronic states, 5 runs (93 to 97 atoms): 22 to 239 s each on 16 vCPUs (AMD EPYC, Intel Xeon).", "a search for a fragment's poses with the learned potential PET-MAD (88 atoms): 119 s on 16 vCPUs (AMD EPYC).", "a search for a fragment's poses among spectators with the learned potential PET-MAD (97 atoms): 345 s on 16 vCPUs (AMD EPYC).", "r²SCAN+rVV10 single point on a slab in our DFT code, with a search for lower electronic states, 3 runs (93 to 97 atoms): 140 to 468 s each on 16 vCPUs (AMD EPYC, Intel Xeon).", "optB88-vdW single point on a slab in our DFT code, with a search for lower electronic states, 3 runs (93 to 97 atoms): 36 to 47 s each on 16 vCPUs (AMD EPYC).", "RPBE single point on a slab in our DFT code, with a search for lower electronic states, 3 runs (93 to 97 atoms): 26 to 44 s each on 16 vCPUs (AMD EPYC, Intel Xeon).", "rev-vdW-DF2 force constants of an adsorbate by finite differences in our DFT code (97 atoms): 367 s on 16 vCPUs (AMD EPYC)."]}